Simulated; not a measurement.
{"formula": "BaLa5Te8", "space_group": "I-4", "property": "surface energy and work function", "of": {"face": "(1 1 0)", "terminations": ["Ba, with Te at 0.71 Å beneath it as cut", "Te, with La at 0.15 Å beneath it as cut"]}, "method": {"name": "r²SCAN+rVV10 on a slab", "program": "dft", "known_error": "In our r²SCAN tests, work functions were 0.2 eV too low on average and up to 0.7 (37 faces of 16 crystals), and five elements' mean surface energies within 21% of measurement; compounds' are untested."}, "notes": ["The surface stress is rough: in our test on one face of a metal, it went from 0.8 to 1.9 N/m with the mesh and the thickness.", "The cut breaks 11.9 La–Te (3.29 to 3.50 Å) and 5.9 Ba–Te (3.38 to 3.54 Å) bonds per nm², for the two new faces together.", "The slab's two sides differ, so its energy and stress are their means, and any pair of numbers is in the order of the terminations.", "The slab is bare and stoichiometric. A learned potential (PET-OMat) chose its cut and starting positions, from which r²SCAN+rVV10 relaxed it, with its middle held. A reconstruction may have been missed, and no other thickness was tried.", "The values leave out spin–orbit coupling."], "structure": {"cell": {"a": 9.775, "c": 9.727}, "sites": [["Ba", "2a", 0, 0, 0], ["La", "2c", 0, 0.5, 0.25], ["La", "8g", 0.1271, 0.2514, 0.6278], ["Te", "8g", 0.0752, 0.1781, 0.3072], ["Te", "8g", 0.0784, 0.3333, 0.9497]], "relaxed_in": "r²SCAN+rVV10", "starting_structure": "a calculated one from the Alexandria database", "slab": {"atoms": 28, "thickness_A": 13.8, "surface_cell": {"a": 8.45, "b": 8.45, "gamma": 109.7}}}, "values": {"mean_surface_energy_J_per_m2": 0.7, "work_function_eV": [1.86, 3.49], "mean_tensile_surface_stress_averaged_over_directions_N_per_m": 0.4, "outer_atoms_move_out_from_slab_middle_A": [{"Ba": -0.09}, {"Te": -0.05}]}, "ground_state": {"method": "r²SCAN+rVV10", "program": "dft", "energy_above_hull_meV_per_atom": 5, "magnetic_order": "none"}, "notes_on_the_results": {"notes": ["Another cut of this face gives 0.69 J/m², as the mean of its two sides.", "The remaining notes are on the crystal's structure and ground state.", "The ground state's Fermi level lies about 0.3 eV above a gap of about 1.5 eV, with 1 electron between them for every 14 atoms."]}, "run_times": {"this_property": ["The learned potential PET-OMat, first guess at the structure, which DFT may not use (14 atoms): 9 s on 4 vCPUs (AMD EPYC).", "The learned potential PET-OMat, screening and relaxations of candidate slabs, 3 runs (at most 112 atoms): from 49 s (1 face) to 3.9 min (12 faces) on 16 vCPUs (Intel Xeon), summing to 5.8 min.", "r²SCAN+rVV10 relaxation in a fixed cell (42 atoms, 16 k-points, cell with vacuum, 5 steps): 10 min on 16 vCPUs (Intel Xeon).", "r²SCAN+rVV10 single point (42 atoms, 36 k-points, cell with vacuum): 2.4 min on 16 vCPUs (AMD EPYC).", "r²SCAN+rVV10 single point (14 atoms, 504 k-points): 7 s on one H100 GPU.", "r²SCAN+rVV10 relaxation in a fixed cell, 6 runs (cell with vacuum): from 83 s (42 atoms, 16 k-points, 4 steps) to 5.5 min (42 atoms, 16 k-points, 11 steps) on 16 vCPUs, summing to 19 min.", "r²SCAN+rVV10 single point, 9 runs: from 72 s (14 atoms, 490 k-points) to 14 min (56 atoms, 28 k-points, cell with vacuum) on 16 vCPUs, summing to 38 min.", "Together these used 20 vCPU-hours and 7 s of an H100.", "These runs were for 7 cuts of its faces together."]}}